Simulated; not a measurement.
{"formula": "Sr3Pd4In2", "space_group": "C2/m", "property": "Bader charges", "method": {"name": "r²SCAN, with Bader's analysis of the density", "program": "our DFT code", "known_error": "In our tests on over 100 crystals, our DFT code's and VASP's mean charges of an element differed by 0.01 e in the median, and by about 0.3 e at most, in perchlorates, where our DFT code's match a calculation with all the electrons."}, "notes": ["Sites are numbered by element in the order of the structure's list, and are given only where an element's atoms differ by 0.05 e or more.", "A Bader charge is not an oxidation state: in a salt it's usually smaller, and in an alloy it also counts how the atoms share the space.", "Our own script averages the atoms' charges, and gives any maximum of the density on a bond between two like atoms of a non-metal or metalloid to those atoms.", "Electrons between the atoms, as in an electride, count as an atom's unless the density has a maximum there."], "structure": {"cell": {"a": 11.066, "b": 4.574, "c": 9.047, "beta": 98.92}, "sites": [["Sr", "2a", 0, 0, 0], ["Sr", "4i", 0.3758, 0, 0.6163], ["Pd", "4i", 0.087, 0, 0.6355], ["Pd", "4i", 0.267, 0, 0.9137], ["In", "4i", 0.3197, 0, 0.2193]], "relaxed_in": "r²SCAN", "starting_structure": "a calculated one from the Alexandria database"}, "values": {"mean_charges_e": {"Sr": 1.35, "Pd": -1.01, "In": -0.02}, "charges_of_unlike_sites_e": {"Sr1": 1.41, "Sr2": 1.33, "Pd1": -1.1, "Pd2": -0.91}, "mean_basin_volumes_Å3": {"Sr": 20.7, "Pd": 27.6, "In": 26.9}}, "ground_state": {"method": "r²SCAN", "program": "our DFT code", "energy_above_hull_meV_per_atom": 11, "magnetic_order": "none"}, "run_times": {"this_property": ["Our DFT code, r²SCAN single point with Bader charges (9 atoms, 432 k-points): 16 s on 16 vCPUs (AMD EPYC)."]}}